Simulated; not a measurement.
{"formula": "VTe3", "space_group": "Cmcm", "property": "one free layer's structure and bands, and the energy to peel it off the crystal", "method": {"name": "r²SCAN+rVV10", "program": "dft", "known_error": "Layers with moments or a Hubbard U are all but untested against measurement, and in our tests of r²SCAN+rVV10 on others its exfoliation energies lay within the wide scatter of measurements for three crystals and 35% under the one measurement for a fourth, and of gapless layers only graphene has been compared, whose work function it put 0.3 eV too low."}, "notes": ["The layer's values leave out spin–orbit coupling.", "The free layer keeps the order of spins that it has within the crystal, and no other was tried.", "r²SCAN can give a metal moments that the real one lacks, so the layer's may be false, and so may the bands that it has with them.", "The crystal's spins or orbitals distort it. The bulk structure given here averages that out, but the layer keeps it, and its strain and contacts are counted from the distorted crystal.", "The shortest contact between the crystal's layers is Te–Te.", "The layer was relaxed with about 14 Å of vacuum between its images, keeping its symmetry, and wasn't tested for distortions or unstable vibrations. Its cell is converged to about 0.3% by its stress, with any steps made between relaxations in fixed cells.", "The space group and the ground state are the bulk crystal's, as are the sizes of the errors in the later notes, though their warnings about the method hold for the layer too.", "The remaining notes are on the crystal's structure and ground state.", "r²SCAN+rVV10 can give a metal moments that are too large, or that the real one lacks, and can choose the wrong order."], "caution": "The crystal's structure or ground state is in some doubt; see the notes after the results.", "values": {"exfoliation_energy_meV_per_Å2": 26.4, "exfoliation_energy_meV_per_atom": 99, "layer_band_gap_eV": 0.0, "layer_states_at_fermi_level_per_eV_per_atom": 0.34, "layer_work_function_eV": 4.98, "layer_magnetic_order": "antiferromagnetic", "layer_thickness_between_outermost_nuclei_Å": 4.3, "layer_strain_when_freed_percent": {"least": -0.9, "greatest": 0.1}, "layer_spacing_in_the_crystal_Å": 6.76, "shortest_contact_between_layers_Å": 3.98}, "structure": {"free_layer": {"layer_group_in_its_standard_setting": "p2_1/m11", "cell": {"a": 3.552, "b": 16.678, "gamma": 90.0}, "columns": ["element", "x", "y", "height_Å", "moment_within_its_sphere_μB"], "atoms": [["V", 0.75, 0.1243, -0.147, -1.23], ["V", 0.75, 0.6243, -0.147, 1.23], ["V", 0.25, 0.3757, 0.147, 1.23], ["V", 0.25, 0.8757, 0.147, -1.23], ["Te", 0.25, 0.1273, -2.151, 0.09], ["Te", 0.25, 0.6273, -2.151, -0.09], ["Te", 0.75, 0.2812, -1.442, -0.03], ["Te", 0.75, 0.7812, -1.442, 0.03], ["Te", 0.75, 0.4677, -1.42, -0.14], ["Te", 0.75, 0.9677, -1.42, 0.14], ["Te", 0.25, 0.0324, 1.42, 0.14], ["Te", 0.25, 0.5323, 1.42, -0.14], ["Te", 0.25, 0.2188, 1.442, 0.03], ["Te", 0.25, 0.7188, 1.442, -0.03], ["Te", 0.75, 0.3727, 2.151, -0.09], ["Te", 0.75, 0.8727, 2.151, 0.09]], "relaxed_in": "r²SCAN+rVV10"}, "bulk_crystal": {"cell": {"a": 3.548, "b": 13.513, "c": 8.417}, "sites": [["V", "4c", 0, 0.2377, 0.25], ["Te", "4c", 0, 0.5885, 0.25], ["Te", "8f", 0, 0.1486, 0.5643]], "relaxed_in": "r²SCAN+rVV10", "starting_structure": "a calculated one from the Alexandria database"}}, "ground_state": {"method": "r²SCAN+rVV10", "program": "dft", "energy_above_hull_meV_per_atom": 162, "magnetic_order": "antiferromagnetic"}, "notes_on_the_results": {"notes": ["The cell given is the layer's magnetic one, with 2 times the area of its chemical cell.", "The remaining notes are on the crystal's structure and ground state.", "Another structure of this formula, one built by analogy with a form of CrTe₃, in space group P2_1/c, lies 105 meV per atom below the crystal.", "In its magnetic order, a distortion shifts atoms by up to 0.02 Å, which is averaged out in the structure that is given."]}, "run_times": {"this_property": ["r²SCAN+rVV10 single point, 9 runs (16 atoms, spin-polarised): from 29 s (64 k-points, cell with vacuum) to 2.5 min (640 k-points) on 16 vCPUs (AMD EPYC), summing to 16 min.", "r²SCAN+rVV10 relaxation in a fixed cell, 4 runs (16 atoms, 64 k-points, spin-polarised, cell with vacuum): from 48 s (5 steps) to 94 s (6 steps) on 16 vCPUs (AMD EPYC), summing to 4.0 min.", "r²SCAN+rVV10 single point with band energies (16 atoms, 64 k-points, bands at 101 k-points, spin-polarised, cell with vacuum): 1.8 min on 16 vCPUs (AMD EPYC).", "Together these used 5.9 vCPU-hours."]}}